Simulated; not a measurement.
{"pair": "He–Pd", "atomic_numbers": [2, 46], "series": ["Short-range repulsion between He and another atom", "Short-range repulsion between Pd and another atom"], "about": "The energy of two neutral atoms as they're pushed together, over that of the separate atoms in the same method. It sets how an ion scatters and slows in plasma etching, sputtering and implantation. Each value is that of the lowest electronic state found with the nuclei at rest. A real collision can be too fast to stay in that state, and can eject electrons, and in a solid the neighbours change the last few eV.", "method": "All-electron calculations in PySCF, spin-unrestricted, with scalar relativity (spin-free X2C), Gaussian nuclei, density fitting and no spin–orbit coupling. The basis is Dyall's uncontracted all-electron triple-zeta one, to which we added even-tempered diffuse functions, and d and f functions in its gaps. It has no counterpoise correction. Of the functionals, r²SCAN is the main one, and only ωB97M-V has a term for dispersion.", "search": "At each distance r²SCAN searched the spins and the numbers of filled σ, π, δ and φ orbitals, in the like double-zeta basis, with real orbitals and the symmetry C2v. It moved one electron at a time, tried the neighbouring distances' configurations and orbitals, and tried opposite spins on the two atoms. The other methods ranked up to twelve of its configurations within 2 eV of its lowest, in that basis. Its own lowest few and each of theirs were then run in the triple-zeta basis, where each method gives its lowest. They all start from r²SCAN's orbitals, so they can miss a state that it puts higher or lacks, as where Hartree–Fock would part the two spins further, or slide into another of the same symmetry. No solution's stability was tested, so one may be a saddle point, and too high. For each free atom, up to eight within 2 eV were run in every method. A d-block atom was also run from every high-spin filling of its s and d orbitals, and of their hybrids. Under about 100 eV, Hartree–Fock then made a like search of its own for the pair, and gives the lower of its two results. MP2 and CCSD(T) weren't run on that search's states.", "correlated_methods": "CCSD(T) is unrestricted MP2 in the triple-zeta basis, plus the difference between CCSD(T) and MP2 in the double-zeta one, without its highest empty orbitals. For the pair it's the lowest over the configurations that are lowest in r²SCAN, ωB97M-V or MP2. A run with an amplitude over 0.6 has broken down, and isn't counted, for the pair or for an atom. CCSD(T) also needs the same Hartree–Fock determinant in both bases. So under 100 eV it isn't given where a jump in the difference between their MP2 correlation energies suggests otherwise, as at about 0.2% of points. MP2 and CCSD(T) correlate the outer 30 of the 48 electrons, and are given only at distances where a gap still lies between those and the rest. In MP2 tests of four heavy pairs that freeze shallow shells, that raised the repulsion by up to 4% at 20 to 110 eV, and by up to 16% at a few eV.", "formulas": "ZBL, Kr–C and Molière aren't calculations of this pair. They're the general screened Coulomb formulas that simulators of sputtering and implantation use, with the last two on Firsov's screening length, as in SDTrimSP's manual (Mutzke et al., report IPP 2019-02).", "numerical_checks": "A sample of 89 pairs was searched again, about twice as widely. Atoms with open d shells are the hardest to search, and there is one such atom in 39 of those pairs, and two in 14. Of the sample's 1845 distances, the second search was over 0.05 eV lower at 5 (at worst by 0.08 eV, for Mg–La at 2.2 Å, or 4% of its energy of 2.11 eV), and the first at 4 (at worst by 0.12 eV, for Br–Zr at 2 Å, or 7.1% of its energy of -1.67 eV). At 24 test geometries of 12 pairs, a much finer grid, exact integrals on the same density, and dropping fewer nearly dependent functions each moved r²SCAN's repulsion by at most 0.004 eV, and at most 0.7%.", "lab_check": "This sort of pair hasn't been checked against measurements, which we have only for pairs of noble gases. Pairs of noble gases missed our check against 26 curves of 14 pairs, which were fitted to the scattering of fast beams between 1954 and 1974, and mostly come from one review (Leonas, Sov. Phys. Usp. 15, 266 (1973)). At the middles of those curves, from 0.4 to 78 eV, r²SCAN's closest approach is off by a mean 5.4% (the mark was 5%, the signed mean is +3.7% and the worst 13%), CCSD(T)'s by 5.4% and the ZBL formula's by 9.7%. In its changes between pairs, of a mean 0.61 Å, r²SCAN is off by 21% (the mark was a third), with the right sign in 219 of the 222 over 0.1 Å.", "free_atoms_in_r²SCAN": {"He": {"spin": 0, "highest_filled_level_eV": -16.54}, "Pd": {"spin": 0, "highest_filled_level_eV": -4.03, "spin_in_other_methods": {"Hartree–Fock": 2}}}, "energies_eV": [{"distance_Å": 0.07, "r²SCAN": 10769.6, "LDA": 10768.3, "PBE0": 10769.1, "ωB97M-V": 10770.0, "Hartree–Fock": 10770.3, "MP2": 10769.8, "CCSD(T)": 10769.7, "ZBL": 11196.7, "Kr–C": 11121.9, "Molière": 10591.7}, {"distance_Å": 0.1, "r²SCAN": 6256.2, "LDA": 6254.7, "PBE0": 6255.7, "ωB97M-V": 6256.6, "Hartree–Fock": 6256.8, "MP2": 6256.2, "CCSD(T)": 6256.1, "ZBL": 6539.5, "Kr–C": 6440.5, "Molière": 6153.4}, {"distance_Å": 0.125, "r²SCAN": 4314.3, "LDA": 4313.1, "PBE0": 4313.9, "ωB97M-V": 4314.7, "Hartree–Fock": 4314.8, "MP2": 4314.0, "CCSD(T)": 4313.9, "ZBL": 4550.4, "Kr–C": 4457.6, "Molière": 4266.7}, {"distance_Å": 0.15, "r²SCAN": 3126.1, "LDA": 3125.0, "PBE0": 3125.8, "ωB97M-V": 3126.5, "Hartree–Fock": 3126.6, "MP2": 3125.6, "CCSD(T)": 3125.6, "ZBL": 3323.4, "Kr–C": 3245.2, "Molière": 3111.1}, {"distance_Å": 0.2, "r²SCAN": 1837.0, "LDA": 1835.6, "PBE0": 1836.8, "ωB97M-V": 1837.5, "Hartree–Fock": 1838.0, "MP2": 1836.6, "CCSD(T)": 1836.6, "ZBL": 1946.4, "Kr–C": 1899.8, "Molière": 1831.5}, {"distance_Å": 0.25, "r²SCAN": 1193.3, "LDA": 1191.4, "PBE0": 1193.1, "ωB97M-V": 1193.9, "Hartree–Fock": 1195.0, "MP2": 1193.1, "CCSD(T)": 1193.2, "ZBL": 1236.0, "Kr–C": 1212.1, "Molière": 1183.3}, {"distance_Å": 0.3, "r²SCAN": 811.8, "LDA": 809.8, "PBE0": 811.6, "ωB97M-V": 812.4, "Hartree–Fock": 813.5, "MP2": 811.7, "CCSD(T)": 811.7, "ZBL": 828.3, "Kr–C": 817.8, "Molière": 814.7}, {"distance_Å": 0.35, "r²SCAN": 562.4, "LDA": 560.8, "PBE0": 562.4, "ωB97M-V": 562.9, "Hartree–Fock": 563.8, "MP2": 562.3, "CCSD(T)": 562.2, "ZBL": 577.5, "Kr–C": 573.7, "Molière": 587.1}, {"distance_Å": 0.4, "r²SCAN": 395.1, "LDA": 393.8, "PBE0": 395.0, "ωB97M-V": 395.5, "Hartree–Fock": 396.1, "MP2": 394.9, "CCSD(T)": 394.8, "ZBL": 415.1, "Kr–C": 414.5, "Molière": 437.5}, {"distance_Å": 0.45, "r²SCAN": 281.8, "LDA": 280.7, "PBE0": 281.8, "ωB97M-V": 282.2, "Hartree–Fock": 282.6, "MP2": 281.6, "CCSD(T)": 281.4, "ZBL": 305.9, "Kr–C": 306.5, "Molière": 334.3}, {"distance_Å": 0.5, "r²SCAN": 204.2, "LDA": 203.2, "PBE0": 204.3, "ωB97M-V": 204.7, "Hartree–Fock": 205.0, "MP2": 204.1, "CCSD(T)": 203.9, "ZBL": 230.1, "Kr–C": 230.9, "Molière": 260.3}, {"distance_Å": 0.6, "r²SCAN": 112.4, "LDA": 111.5, "PBE0": 112.5, "ωB97M-V": 113.0, "Hartree–Fock": 113.3, "MP2": 112.4, "CCSD(T)": 112.3, "ZBL": 136.8, "Kr–C": 137.2, "Molière": 164.4}, {"distance_Å": 0.7, "r²SCAN": 65.11, "LDA": 64.07, "PBE0": 65.23, "ωB97M-V": 65.8, "Hartree–Fock": 66.22, "MP2": 65.15, "CCSD(T)": 65.07, "ZBL": 85.57, "Kr–C": 85.53, "Molière": 107.8}, {"distance_Å": 0.8, "r²SCAN": 38.85, "LDA": 37.76, "PBE0": 39.0, "ωB97M-V": 39.56, "Hartree–Fock": 40.17, "MP2": 38.92, "CCSD(T)": 38.91, "ZBL": 55.6, "Kr–C": 55.35, "Molière": 72.45}, {"distance_Å": 0.9, "r²SCAN": 23.38, "LDA": 22.31, "PBE0": 23.56, "ωB97M-V": 24.07, "Hartree–Fock": 24.81, "MP2": 23.47, "CCSD(T)": 23.51, "ZBL": 37.2, "Kr–C": 36.89, "Molière": 49.56}, {"distance_Å": 1.0, "r²SCAN": 13.99, "LDA": 12.98, "PBE0": 14.19, "ωB97M-V": 14.63, "Hartree–Fock": 15.42, "MP2": 14.05, "CCSD(T)": 14.14, "ZBL": 25.48, "Kr–C": 25.17, "Molière": 34.35}, {"distance_Å": 1.1, "r²SCAN": 8.249, "LDA": 7.323, "PBE0": 8.444, "ωB97M-V": 8.818, "Hartree–Fock": 9.613, "MP2": 8.25, "CCSD(T)": 8.393, "ZBL": 17.8, "Kr–C": 17.5, "Molière": 24.06}, {"distance_Å": 1.2, "r²SCAN": 4.763, "LDA": 3.931, "PBE0": 4.949, "ωB97M-V": 5.253, "Hartree–Fock": 6.023, "MP2": 4.717, "CCSD(T)": 4.885, "ZBL": 12.63, "Kr–C": 12.35, "Molière": 17.0}, {"distance_Å": 1.3, "r²SCAN": 2.681, "LDA": 1.941, "PBE0": 2.85, "ωB97M-V": 3.09, "Hartree–Fock": 3.811, "MP2": 2.624, "CCSD(T)": 2.781, "ZBL": 9.095, "Kr–C": 8.825, "Molière": 12.1}, {"distance_Å": 1.4, "r²SCAN": 1.461, "LDA": 0.812, "PBE0": 1.612, "ωB97M-V": 1.796, "Hartree–Fock": 2.454, "MP2": 1.424, "CCSD(T)": 1.548, "ZBL": 6.633, "Kr–C": 6.367, "Molière": 8.657}, {"distance_Å": 1.5, "r²SCAN": 0.764, "LDA": 0.202, "PBE0": 0.897, "ωB97M-V": 1.033, "Hartree–Fock": 1.621, "MP2": 0.76, "CCSD(T)": 0.844, "ZBL": 4.895, "Kr–C": 4.63, "Molière": 6.228}, {"distance_Å": 1.6, "r²SCAN": 0.376, "LDA": -0.104, "PBE0": 0.493, "ωB97M-V": 0.591, "Hartree–Fock": 1.107, "MP2": 0.404, "CCSD(T)": 0.454, "ZBL": 3.651, "Kr–C": 3.39, "Molière": 4.5}, {"distance_Å": 1.8, "r²SCAN": 0.061, "LDA": -0.277, "PBE0": 0.148, "ωB97M-V": 0.194, "Hartree–Fock": 0.578, "MP2": 0.127, "CCSD(T)": 0.135, "ZBL": 2.093, "Kr–C": 1.846, "Molière": 2.377}, {"distance_Å": 2.0, "r²SCAN": -0.01, "LDA": -0.243, "PBE0": 0.048, "ωB97M-V": 0.067, "Hartree–Fock": 0.348, "MP2": 0.058, "CCSD(T)": 0.052, "ZBL": 1.242, "Kr–C": 1.021, "Molière": 1.271}], "closest_approach": {"about": "The turning point of a head-on collision with that energy in the centre-of-mass frame, by interpolating each method's energies.", "values": [{"energy_eV": 1, "distance_Å": {"r²SCAN": 1.459, "LDA": 1.379, "PBE0": 1.482, "ωB97M-V": 1.506, "Hartree–Fock": 1.629, "MP2": 1.456, "CCSD(T)": 1.472, "ZBL": 2.087, "Kr–C": 2.007, "Molière": 2.077}, "formulas'_errors_in_%_of_r²SCAN's_distance": {"ZBL": 43.0, "Kr–C": 37.5, "Molière": 42.4}, "of_the_methods_but_Hartree–Fock": {"spread_in_%_of_r²SCAN's_distance": 8.7, "against_ZBL": "all stop the atoms closer together"}}, {"energy_eV": 3, "distance_Å": {"r²SCAN": 1.281, "LDA": 1.24, "PBE0": 1.291, "ωB97M-V": 1.306, "Hartree–Fock": 1.354, "MP2": 1.278, "CCSD(T)": 1.287, "ZBL": 1.669, "Kr–C": 1.64, "Molière": 1.727}, "formulas'_errors_in_%_of_r²SCAN's_distance": {"ZBL": 30.3, "Kr–C": 28.0, "Molière": 34.8}, "of_the_methods_but_Hartree–Fock": {"spread_in_%_of_r²SCAN's_distance": 5.1, "against_ZBL": "all stop the atoms closer together"}}, {"energy_eV": 10, "distance_Å": {"r²SCAN": 1.064, "LDA": 1.046, "PBE0": 1.068, "ωB97M-V": 1.075, "Hartree–Fock": 1.092, "MP2": 1.064, "CCSD(T)": 1.067, "ZBL": 1.271, "Kr–C": 1.262, "Molière": 1.357}, "formulas'_errors_in_%_of_r²SCAN's_distance": {"ZBL": 19.4, "Kr–C": 18.7, "Molière": 27.5}, "of_the_methods_but_Hartree–Fock": {"spread_in_%_of_r²SCAN's_distance": 2.7, "against_ZBL": "all stop the atoms closer together"}}, {"energy_eV": 30, "distance_Å": {"r²SCAN": 0.851, "LDA": 0.844, "PBE0": 0.852, "ωB97M-V": 0.856, "Hartree–Fock": 0.86, "MP2": 0.851, "CCSD(T)": 0.852, "ZBL": 0.956, "Kr–C": 0.953, "Molière": 1.038}, "formulas'_errors_in_%_of_r²SCAN's_distance": {"ZBL": 12.4, "Kr–C": 12.0, "Molière": 22.0}, "of_the_methods_but_Hartree–Fock": {"spread_in_%_of_r²SCAN's_distance": 1.4, "against_ZBL": "all stop the atoms closer together"}}, {"energy_eV": 100, "distance_Å": {"r²SCAN": 0.621, "LDA": 0.619, "PBE0": 0.621, "ωB97M-V": 0.622, "Hartree–Fock": 0.622, "MP2": 0.621, "CCSD(T)": 0.621, "ZBL": 0.666, "Kr–C": 0.666, "Molière": 0.718}, "formulas'_errors_in_%_of_r²SCAN's_distance": {"ZBL": 7.2, "Kr–C": 7.3, "Molière": 15.7}, "of_the_methods_but_Hartree–Fock": {"spread_in_%_of_r²SCAN's_distance": 0.5, "against_ZBL": "all stop the atoms closer together"}}, {"energy_eV": 300, "distance_Å": {"r²SCAN": 0.4405, "LDA": 0.44, "PBE0": 0.4405, "ωB97M-V": 0.4408, "Hartree–Fock": 0.4409, "MP2": 0.4404, "CCSD(T)": 0.4404, "ZBL": 0.4533, "Kr–C": 0.4537, "Molière": 0.4712}, "formulas'_errors_in_%_of_r²SCAN's_distance": {"ZBL": 2.9, "Kr–C": 3.0, "Molière": 7.0}, "of_the_methods_but_Hartree–Fock": {"spread_in_%_of_r²SCAN's_distance": 0.2, "against_ZBL": "all stop the atoms closer together"}}, {"energy_eV": 1000, "distance_Å": {"r²SCAN": 0.2724, "LDA": 0.2722, "PBE0": 0.2724, "ωB97M-V": 0.2725, "Hartree–Fock": 0.2727, "MP2": 0.2724, "CCSD(T)": 0.2724, "ZBL": 0.2758, "Kr–C": 0.2737, "Molière": 0.2717}, "formulas'_errors_in_%_of_r²SCAN's_distance": {"ZBL": 1.2, "Kr–C": 0.5, "Molière": -0.3}, "of_the_methods_but_Hartree–Fock": {"spread_in_%_of_r²SCAN's_distance": 0.1, "against_ZBL": "all stop the atoms closer together"}}, {"energy_eV": 3000, "distance_Å": {"r²SCAN": 0.1535, "LDA": 0.1534, "PBE0": 0.1534, "ωB97M-V": 0.1535, "Hartree–Fock": 0.1535, "MP2": 0.1534, "CCSD(T)": 0.1534, "ZBL": 0.1588, "Kr–C": 0.1567, "Molière": 0.1531}, "formulas'_errors_in_%_of_r²SCAN's_distance": {"ZBL": 3.5, "Kr–C": 2.1, "Molière": -0.2}, "of_the_methods_but_Hartree–Fock": {"spread_in_%_of_r²SCAN's_distance": 0.0, "against_ZBL": "all stop the atoms closer together"}}]}, "momentum_transfer_cross_section": {"about": "The classical scattering integral of 1 − cos θ over the impact area, at that energy in the centre-of-mass frame, by our own quadrature. A calculated curve counts only where it's positive, so the pair's attraction is left out. The nuclear stopping is the energy that the moving atom loses to one at rest, integrated over the impact area, and so is that area times half its loss in a head-on collision. It's for the elements' mean masses, and leaves out electronic stopping.", "values": [{"energy_eV": 100, "area_Å²": {"r²SCAN": 1.5, "LDA": 1.49, "PBE0": 1.5, "ωB97M-V": 1.51, "Hartree–Fock": 1.51, "MP2": 1.5, "CCSD(T)": 1.5, "ZBL": 1.77, "Kr–C": 1.77, "Molière": 2.09}, "formulas'_errors_in_%_of_r²SCAN's_area": {"ZBL": 18.2, "Kr–C": 18.1, "Molière": 39.6}, "nuclear_stopping": {"He on Pd": {"energy_in_the_laboratory_eV": 104, "eV_Å²": {"r²SCAN": 10.9, "ZBL": 12.9}}, "Pd on He": {"energy_in_the_laboratory_eV": 2759, "eV_Å²": {"r²SCAN": 289.0, "ZBL": 342.0}}}}, {"energy_eV": 300, "area_Å²": {"r²SCAN": 0.788, "LDA": 0.787, "PBE0": 0.788, "ωB97M-V": 0.789, "Hartree–Fock": 0.789, "MP2": 0.788, "CCSD(T)": 0.787, "ZBL": 0.863, "Kr–C": 0.865, "Molière": 0.975}, "formulas'_errors_in_%_of_r²SCAN's_area": {"ZBL": 9.5, "Kr–C": 9.8, "Molière": 23.7}, "nuclear_stopping": {"He on Pd": {"energy_in_the_laboratory_eV": 311, "eV_Å²": {"r²SCAN": 17.1, "ZBL": 18.8}}, "Pd on He": {"energy_in_the_laboratory_eV": 8276, "eV_Å²": {"r²SCAN": 456.0, "ZBL": 499.0}}}}, {"energy_eV": 1000, "area_Å²": {"r²SCAN": 0.336, "LDA": 0.335, "PBE0": 0.336, "ωB97M-V": 0.336, "Hartree–Fock": 0.336, "MP2": 0.336, "CCSD(T)": 0.336, "ZBL": 0.344, "Kr–C": 0.342, "Molière": 0.352}, "formulas'_errors_in_%_of_r²SCAN's_area": {"ZBL": 2.6, "Kr–C": 2.0, "Molière": 4.9}, "nuclear_stopping": {"He on Pd": {"energy_in_the_laboratory_eV": 1038, "eV_Å²": {"r²SCAN": 24.3, "ZBL": 25.0}}, "Pd on He": {"energy_in_the_laboratory_eV": 27588, "eV_Å²": {"r²SCAN": 647.0, "ZBL": 664.0}}}}, {"energy_eV": 3000, "area_Å²": {"r²SCAN": 0.121, "LDA": 0.121, "PBE0": 0.121, "ωB97M-V": 0.121, "Hartree–Fock": 0.121, "MP2": 0.121, "CCSD(T)": 0.121, "ZBL": 0.127, "Kr–C": 0.124, "Molière": 0.121}, "formulas'_errors_in_%_of_r²SCAN's_area": {"ZBL": 4.8, "Kr–C": 2.6, "Molière": -0.2}, "nuclear_stopping": {"He on Pd": {"energy_in_the_laboratory_eV": 3113, "eV_Å²": {"r²SCAN": 26.4, "ZBL": 27.6}}, "Pd on He": {"energy_in_the_laboratory_eV": 82763, "eV_Å²": {"r²SCAN": 701.0, "ZBL": 735.0}}}}]}, "electronic_states": {"about": "In r²SCAN. The screening is the energy as a share of the bare nuclei's repulsion. The spin is the excess of electrons with one spin over those with the other, or 2S. Where S² is well over S(S + 1), the determinant mixes several spin states, and its spin needn't be the true ground state's. Other methods' spins are given where their lowest configuration's differs. A dipole is positive if the second atom's end is. The next configuration's energy is over the lowest's, and is given only where one that was run lies within 1 eV. It has to differ in its numbers of σ, π, δ or φ electrons, or of doubly filled orbitals.", "values": [{"distance_Å": 0.07, "screening": 0.569, "electrons": "20 σ, 20 π, 8 δ", "spin": 0, "S²": 0.0, "highest_filled_level_eV": -5.51, "dipole_D": 0.72, "starts_tried": 4}, {"distance_Å": 0.1, "screening": 0.472, "electrons": "20 σ, 20 π, 8 δ", "spin": 0, "S²": 0.0, "highest_filled_level_eV": -5.52, "dipole_D": 0.86, "starts_tried": 5}, {"distance_Å": 0.125, "screening": 0.407, "electrons": "20 σ, 20 π, 8 δ", "spin": 0, "S²": 0.0, "highest_filled_level_eV": -5.55, "dipole_D": 0.94, "starts_tried": 5}, {"distance_Å": 0.15, "screening": 0.354, "electrons": "20 σ, 20 π, 8 δ", "spin": 0, "S²": 0.0, "highest_filled_level_eV": -5.57, "dipole_D": 0.97, "starts_tried": 5}, {"distance_Å": 0.2, "screening": 0.277, "electrons": "20 σ, 20 π, 8 δ", "spin": 0, "S²": 0.0, "highest_filled_level_eV": -5.6, "dipole_D": 0.98, "starts_tried": 5}, {"distance_Å": 0.25, "screening": 0.225, "electrons": "20 σ, 20 π, 8 δ", "spin": 0, "S²": 0.0, "highest_filled_level_eV": -5.61, "dipole_D": 1.07, "starts_tried": 5}, {"distance_Å": 0.3, "screening": 0.184, "electrons": "20 σ, 20 π, 8 δ", "spin": 0, "S²": 0.0, "highest_filled_level_eV": -5.62, "dipole_D": 1.24, "starts_tried": 5}, {"distance_Å": 0.35, "screening": 0.149, "electrons": "20 σ, 20 π, 8 δ", "spin": 0, "S²": 0.0, "highest_filled_level_eV": -5.65, "dipole_D": 1.39, "starts_tried": 5}, {"distance_Å": 0.4, "screening": 0.119, "electrons": "20 σ, 20 π, 8 δ", "spin": 0, "S²": 0.0, "highest_filled_level_eV": -5.69, "dipole_D": 1.53, "starts_tried": 5}, {"distance_Å": 0.45, "screening": 0.0957, "electrons": "20 σ, 20 π, 8 δ", "spin": 0, "S²": 0.0, "highest_filled_level_eV": -5.75, "dipole_D": 1.65, "starts_tried": 5}, {"distance_Å": 0.5, "screening": 0.0771, "electrons": "20 σ, 20 π, 8 δ", "spin": 0, "S²": 0.0, "highest_filled_level_eV": -5.8, "dipole_D": 1.76, "starts_tried": 5}, {"distance_Å": 0.6, "screening": 0.0509, "electrons": "20 σ, 20 π, 8 δ", "spin": 0, "S²": 0.0, "highest_filled_level_eV": -5.87, "dipole_D": 1.91, "starts_tried": 5}, {"distance_Å": 0.7, "screening": 0.0344, "electrons": "20 σ, 20 π, 8 δ", "spin": 0, "S²": 0.0, "highest_filled_level_eV": -5.87, "dipole_D": 1.97, "starts_tried": 5}, {"distance_Å": 0.8, "screening": 0.0235, "electrons": "20 σ, 20 π, 8 δ", "spin": 0, "S²": 0.0, "highest_filled_level_eV": -5.8, "dipole_D": 1.98, "starts_tried": 5}, {"distance_Å": 0.9, "screening": 0.0159, "electrons": "20 σ, 20 π, 8 δ", "spin": 0, "S²": 0.0, "highest_filled_level_eV": -5.67, "dipole_D": 1.95, "starts_tried": 6}, {"distance_Å": 1.0, "screening": 0.0106, "electrons": "20 σ, 20 π, 8 δ", "spin": 0, "S²": 0.0, "highest_filled_level_eV": -5.51, "dipole_D": 1.86, "starts_tried": 6}, {"distance_Å": 1.1, "screening": 0.00685, "electrons": "20 σ, 20 π, 8 δ", "spin": 0, "S²": 0.0, "highest_filled_level_eV": -5.32, "dipole_D": 1.68, "starts_tried": 10}, {"distance_Å": 1.2, "screening": 0.00431, "electrons": "20 σ, 20 π, 8 δ", "spin": 0, "S²": 0.0, "highest_filled_level_eV": -5.13, "dipole_D": 1.44, "starts_tried": 10}, {"distance_Å": 1.3, "screening": 0.00263, "electrons": "20 σ, 20 π, 8 δ", "spin": 0, "S²": 0.0, "highest_filled_level_eV": -4.94, "dipole_D": 1.17, "starts_tried": 12}, {"distance_Å": 1.4, "screening": 0.00154, "electrons": "20 σ, 20 π, 8 δ", "spin": 0, "S²": 0.0, "highest_filled_level_eV": -4.77, "dipole_D": 0.91, "starts_tried": 12}, {"distance_Å": 1.5, "screening": 0.000865, "electrons": "20 σ, 20 π, 8 δ", "spin": 0, "S²": 0.0, "highest_filled_level_eV": -4.62, "dipole_D": 0.68, "starts_tried": 12}, {"distance_Å": 1.6, "screening": 0.000454, "electrons": "20 σ, 20 π, 8 δ", "spin": 0, "S²": 0.0, "highest_filled_level_eV": -4.48, "dipole_D": 0.48, "starts_tried": 12}, {"distance_Å": 1.8, "screening": 8.34e-05, "electrons": "20 σ, 20 π, 8 δ", "spin": 0, "S²": 0.0, "highest_filled_level_eV": -4.27, "dipole_D": 0.19, "starts_tried": 12}, {"distance_Å": 2.0, "screening": -1.55e-05, "electrons": "20 σ, 20 π, 8 δ", "spin": 0, "S²": 0.0, "highest_filled_level_eV": -4.13, "dipole_D": 0.02, "starts_tried": 12}]}, "convergence_with_the_basis": [{"distance_Å": 0.15, "r²SCAN_eV": {"double_zeta": 3130.2, "triple_zeta": 3126.1, "quadruple_zeta": 3125.2}, "triple_over_quadruple_in_%": 0.0}, {"distance_Å": 0.45, "r²SCAN_eV": {"double_zeta": 283.5, "triple_zeta": 281.8, "quadruple_zeta": 281.1}, "triple_over_quadruple_in_%": 0.2}, {"distance_Å": 0.9, "r²SCAN_eV": {"double_zeta": 23.87, "triple_zeta": 23.38, "quadruple_zeta": 23.33}, "triple_over_quadruple_in_%": 0.2}, {"distance_Å": 1.3, "r²SCAN_eV": {"double_zeta": 2.729, "triple_zeta": 2.681, "quadruple_zeta": 2.677}, "triple_over_quadruple_in_%": 0.2}], "against_VASP": {"about": "How close VASP's PAW files can come. These are other runs than those above: r²SCAN without spin and with Fermi smearing of 0.3 eV, for the pair and its atoms, so that both codes treat spin and occupations alike. The values are free energies. VASP had its PBE-made files, a cubic box of 11 Å and the stated cutoff. Its error is against PySCF with all electrons, and includes those of its frozen cores, its overlapping spheres, its cutoff and its box, and that of PySCF's basis. The box's reached 3.5% in tests with Cs, at 3 eV. VASP's error is given as a percentage only where the all-electron repulsion is over 3 eV. A null is a run that didn't converge or finish, as VASP's may not where its spheres overlap far.", "values": [{"distance_Å": 0.5, "all_electrons_eV": 204.5, "VASP_eV": {"He and Pd at 400 eV": 157.8, "He and Pd_pv at 400 eV": 250.6, "He_GW and Pd_sv_GW at 900 eV": 243.6}, "error_in_%": {"He and Pd at 400 eV": -22.8, "He and Pd_pv at 400 eV": 22.6, "He_GW and Pd_sv_GW at 900 eV": 19.1}}, {"distance_Å": 0.6, "all_electrons_eV": 112.7, "VASP_eV": {"He and Pd at 400 eV": 95.21, "He and Pd_pv at 400 eV": 145.4, "He_GW and Pd_sv_GW at 900 eV": 133.8}, "error_in_%": {"He and Pd at 400 eV": -15.5, "He and Pd_pv at 400 eV": 29.0, "He_GW and Pd_sv_GW at 900 eV": 18.7}}, {"distance_Å": 0.7, "all_electrons_eV": 65.37, "VASP_eV": {"He and Pd at 400 eV": 57.4, "He and Pd_pv at 400 eV": 83.16, "He_GW and Pd_sv_GW at 900 eV": 76.36}, "error_in_%": {"He and Pd at 400 eV": -12.2, "He and Pd_pv at 400 eV": 27.2, "He_GW and Pd_sv_GW at 900 eV": 16.8}}, {"distance_Å": 0.8, "all_electrons_eV": 39.11, "VASP_eV": {"He and Pd at 400 eV": 34.17, "He and Pd_pv at 400 eV": 46.71, "He_GW and Pd_sv_GW at 900 eV": 44.01}, "error_in_%": {"He and Pd at 400 eV": -12.6, "He and Pd_pv at 400 eV": 19.4, "He_GW and Pd_sv_GW at 900 eV": 12.5}}, {"distance_Å": 0.9, "all_electrons_eV": 23.64, "VASP_eV": {"He and Pd at 400 eV": 20.13, "He and Pd_pv at 400 eV": 26.01, "He_GW and Pd_sv_GW at 900 eV": 25.43}, "error_in_%": {"He and Pd at 400 eV": -14.9, "He and Pd_pv at 400 eV": 10.0, "He_GW and Pd_sv_GW at 900 eV": 7.6}}, {"distance_Å": 1.0, "all_electrons_eV": 14.25, "VASP_eV": {"He and Pd at 400 eV": 11.94, "He and Pd_pv at 400 eV": 14.64, "He_GW and Pd_sv_GW at 900 eV": 14.81}, "error_in_%": {"He and Pd at 400 eV": -16.2, "He and Pd_pv at 400 eV": 2.8, "He_GW and Pd_sv_GW at 900 eV": 3.9}}, {"distance_Å": 1.1, "all_electrons_eV": 8.505, "VASP_eV": {"He and Pd at 400 eV": 7.277, "He and Pd_pv at 400 eV": 8.465, "He_GW and Pd_sv_GW at 900 eV": 8.674}, "error_in_%": {"He and Pd at 400 eV": -14.4, "He and Pd_pv at 400 eV": -0.5, "He_GW and Pd_sv_GW at 900 eV": 2.0}}, {"distance_Å": 1.2, "all_electrons_eV": 5.015, "VASP_eV": {"He and Pd at 400 eV": 4.535, "He and Pd_pv at 400 eV": 5.005, "He_GW and Pd_sv_GW at 900 eV": 5.077}, "error_in_%": {"He and Pd at 400 eV": -9.6, "He and Pd_pv at 400 eV": -0.2, "He_GW and Pd_sv_GW at 900 eV": 1.2}}, {"distance_Å": 1.3, "all_electrons_eV": 2.926, "VASP_eV": {"He and Pd at 400 eV": 2.811, "He and Pd_pv at 400 eV": 2.966, "He_GW and Pd_sv_GW at 900 eV": 2.957}}, {"distance_Å": 1.4, "all_electrons_eV": 1.697, "VASP_eV": {"He and Pd at 400 eV": 1.694, "He and Pd_pv at 400 eV": 1.736, "He_GW and Pd_sv_GW at 900 eV": 1.714}}, {"distance_Å": 1.5, "all_electrons_eV": 0.986, "VASP_eV": {"He and Pd at 400 eV": 0.996, "He and Pd_pv at 400 eV": 1.007, "He_GW and Pd_sv_GW at 900 eV": 0.994}}, {"distance_Å": 1.6, "all_electrons_eV": 0.582, "VASP_eV": {"He and Pd at 400 eV": 0.588, "He and Pd_pv at 400 eV": 0.59, "He_GW and Pd_sv_GW at 900 eV": 0.584}}]}, "run_times": ["a free atom's levels in PySCF, in r²SCAN and then Hartree–Fock, to choose its frozen core, 2 runs (1 atoms): 2 to 4 s each on 16 vCPUs (AMD EPYC).", "all-electron runs of a free atom in PySCF: a search of its configurations in r²SCAN, and then LDA, PBE0, ωB97M-V, Hartree–Fock, MP2 and CCSD(T), 2 runs (1 atoms): 6 to 82 s each on 16 vCPUs (AMD EPYC).", "all-electron runs of the pair at each distance in PySCF: a search of its configurations in r²SCAN, and then LDA, PBE0, ωB97M-V, Hartree–Fock, MP2 and CCSD(T) (2 atoms): 753 s on 32 vCPUs (AMD EPYC).", "a search of the pair's configurations, in all-electron Hartree–Fock in PySCF (2 atoms): 224 s on 16 vCPUs (AMD EPYC).", "all-electron runs of a free atom in PySCF, from each high-spin filling of its s and d orbitals: r²SCAN, LDA, PBE0, ωB97M-V, Hartree–Fock, MP2 and CCSD(T) (1 atoms): 130 s on 16 vCPUs (AMD EPYC).", "all-electron r²SCAN single points without spin in PySCF, of the pair and its atoms (2 atoms): 24 s on 16 vCPUs (AMD EPYC)."]}